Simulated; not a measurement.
{"formula": "MnInO3", "space_group": "P6_3cm", "property": "vacancy", "of": {"defect": "O vacancy", "site": ["O", "4b", "1/3", "2/3", 0.4831], "charge": 0}, "method": {"name": "r²SCAN+U (U = 1.7 eV on Mn) supercell, relaxed in a fixed cell", "program": "dft", "known_error": ""}, "notes": ["It is in a ferrimagnetic supercell of 90 atoms that repeats every 10.2 Å.", "With a U, the energy of elemental O has a shift that is fitted to measured formation enthalpies.", "In the compound the chemical potential of O is at most its element's, and wherever it is lower, the vacancy costs less by as much.", "Only the neutral defect was calculated, though in a crystal with a gap a charged one may cost less.", "An element's sites are numbered in the order in which the structure lists them.", "The remaining notes are on the crystal's structure and ground state.", "In our tests on oxides, the gap in r²SCAN with a U missed measured ones by 0.5 eV on average, and was about as often too wide as too narrow.", "r²SCAN+U can choose the wrong magnetic order, or give one to a crystal that really has none."], "values": {"formation_energy_with_its_atom_put_in_its_element_eV": 3.57, "element_as": "O₂'s fitted energy", "change_of_net_moment_muB": 0.0}, "structure": {"cell": {"a": 5.912, "c": 11.477}, "sites": [["Mn", "6c", 0.3347, 0, 0], ["In", "2a", 0, 0, 0.228], ["In", "4b", "1/3", "2/3", 0.2634], ["O", "2a", 0, 0, 0.026], ["O", "4b", "1/3", "2/3", 0.4831], ["O", "6c", 0.3097, 0, 0.8348], ["O", "6c", 0.3591, 0, 0.1646]], "relaxed_in": "r²SCAN+U (U = 1.7 eV on Mn)", "starting_structure": "a calculated one from the Materials Project"}, "ground_state": {"method": "r²SCAN+U", "program": "dft", "energy_above_hull_meV_per_atom": 0, "magnetic_order": "ferrimagnetic"}, "notes_on_the_results": {"notes": ["Of the sites that DFT relaxed, the cheapest is O2.", "Relaxing moves the nearest atoms: 3 Mn by between 0.03 Å inwards and 0.23 Å outwards.", "The crystal's gap in r²SCAN+U is 1.18 eV, and the vacancy leaves 2.0 electrons in it, about 0.6 eV above the valence band.", "Taken as a simple anion's, the vacancy frees two electrons. A U can hold them on single atoms, so relaxations were started with them on chosen atoms, and with none chosen. In the lowest, they go partly to 2 Mn at 2.0 Å from the empty site. The moment within those atoms' spheres is 3.7 to 3.8 μB, against 3.2 to 3.3 in the crystal. Of the three starts, two ended in that state. The start with none chosen ended with them partly on 2 Mn at 2.0 Å, 0.12 eV higher, and with a net moment of 26.0 μB in the cell against the lowest's 24.0. Other placements may be lower.", "A learned potential (PET-OMat) gave DFT its first guesses, and found no other low minimum by pushing the atoms around this vacancy. Also relaxed: another O2, at the same energy (its largest move is In's 0.29 Å, its shortest new contact is In–O at 2.81 Å and its highest filled level lies about 0.7 eV above the valence band); O1, 0.12 eV higher (its largest move is O's 0.48 Å, its shortest new contact is In–O at 2.35 Å and its highest filled level lies about 1.0 eV above the valence band); O3, 0.24 eV higher (its largest move is O's 0.27 Å and its highest filled level lies about 1.2 eV above the valence band); O4, 0.32 eV higher; another O3, 0.33 eV higher; a third O3, 0.33 eV higher; another O4, 0.35 eV higher; a third O4, 0.38 eV higher.", "The remaining notes are on the crystal's structure and ground state.", "The crystal's relaxation began in space group P-3c1 with 30 atoms in the primitive cell, and didn't keep that symmetry."]}, "run_times": {"this_property": ["The learned potential PET-OMat, relaxations of a supercell with a vacancy (89 atoms, 9 defect positions): 1.9 min on 16 vCPUs (Intel Xeon).", "r²SCAN+U relaxation in a fixed cell, 29 runs (8 k-points, spin-polarised): from 53 s (90 atoms, 5 steps) to 13 min (89 atoms, 19 steps) on 16 vCPUs, summing to 2.0 h.", "r²SCAN+U single point, 5 runs (spin-polarised): from 32 s (30 atoms, 24 k-points) to 5.3 min (89 atoms, 3×3×3 k-mesh) on 16 vCPUs (Intel Xeon), summing to 14 min.", "Together these used 36 vCPU-hours.", "Its runs, timed or not, include those on the perfect crystal, but not any shared ones behind its element's energy."]}}